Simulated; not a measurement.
{"material": "amorphous SiO₂/largely crystalline HfO₂ with an oxide layer of 75% W and 25% Na", "family": "dipole layers between amorphous silica and largely crystalline hafnia", "design": {"dopant": "W", "codopant": "Na", "share": 25}, "added_cations_1e14_per_cm2": {"Na": 1.81, "W": 5.44}, "method": "Learned potentials made this structure. NEP89 quenched the two films, and PET-MAD relaxed them, and then, with every mass set to 25 u, melted the middle of the stack at 5000 K, held it at 3200 K for 4.5 ps, cooled it to 1400 K in 9 ps and then to 100 K, and relaxed it. r²SCAN at 500 eV (PAW, Γ point, dipole correction) then relaxed it for up to 12 steps, towards 0.12 eV/Å. Atoms tagged 0 stayed where the potentials put them, and those tagged 2 moved as one body. The undoped stacks' and crystalline oxides' values were calculated beforehand in the DFT code, with the same PAW files. A threshold shift is the vacuum step of a blank, which is the same stack with a layer of HfO₂, less this stack's.", "check_against_measurements": "This method missed its check: for six elements, differences between mean shifts were 0.32 V off, where 0.25 was allowed and predicting no change gives 0.44. That supports a large change's direction, and not its size. The other quantities are unchecked. No measured shift was compared for Na. No measured shift was compared for W.", "limits": "There is no silicon channel, gate metal or fixed charge, and the layer was put at the interface by hand. The potentials have no explicit long-range electrostatics. PET-MAD's energies favour large dipoles more than r²SCAN's do, so it probably exaggerates differences between layers. The slab's free faces can set its gap. The melt's height is fixed by an assumed volume for each oxide, which the added thickness mostly repeats.", "note": "This is one small glass. Its step scatters from glass to glass by 0.6 to 1.2 V, depending on the layer, so only the mean of many is a prediction. A state's shares are as the DFT code divides it among the atoms, and another division would give other shares.", "zero_of_the_shifts": "The blank only adds HfO₂ to HfO₂, which should shift nothing, yet its vacuum step lies 0.26 ± 0.05 V from that of the stack with no layer, for an unknown cause. So the zero of these shifts is unsure by about that much, and those from the blank were mostly more negative than the measured ones.", "threshold_shift_of_all_cells_V": {"mean": -0.614, "standard_error": 0.08, "cells": 126, "mean_from_the_stack_with_no_layer": -0.355}, "r2SCAN": {"vacuum_step_hafnia_less_silica_eV": -0.428, "slab_gap_eV": 2.928, "highest_filled_state_shares": {"O": 0.95, "Si": 0.0, "Hf": 0.04, "W": 0.0, "Na": 0.0}, "lowest_empty_state_shares": {"O": 0.37, "Si": 0.0, "Hf": 0.01, "W": 0.61, "Na": 0.0}, "threshold_shift_V": -1.131, "largest_force_left_eV_per_angstrom": 0.083, "dopants": {"Na": {"effective_coordination_number": 4.77, "oxygen_bond_angstrom": 2.443, "share_of_its_oxygens_on_Si": 0.4, "share_of_its_oxygens_on_Hf": 0.6}, "W": {"effective_coordination_number": 4.04, "oxygen_bond_angstrom": 1.808, "share_of_its_oxygens_on_Si": 0.08, "share_of_its_oxygens_on_Hf": 0.64}}, "Si_O_Si_bridges": 45, "oxygens_on_one_Si": 5, "O_O_bonds": 0}, "structure_from_the_learned_potentials": {"cell_angstrom": [10.5, 10.5, 30.0], "elements": "O O Si O O O O Si Si O O Si O O O Si O O Si Si Si O O Si O O O Si O O Si Si O O O O O Si Si O O O Si Si O O Si O O Si O O O O O O O O O Si O Si Si O O O O Si Si O O Si O Hf O Hf O Hf Hf O O Hf Hf O O O O Hf O O O O O O O Hf O Hf O Hf O Hf O O Hf O O Hf O O O Hf O Hf O O O O O Hf O O O Hf O O O O Hf Hf O Hf Hf Hf O O O Hf O O O O O Hf W O O W Na O O O O W O O O Na O W O O W W O O O O O O O", "tags": "011101000101001110010010000011001100010010101110111010100001101011110111112211121121222211222112111112122111222222221111121112121221121222211222111111111111111111111111111", "positions_angstrom": [[2.293, 9.936, 7.248], [7.728, 0.684, 10.268], [4.91, 7.655, 13.26], [3.683, 6.626, 13.022], [10.026, 10.475, 7.453], [9.01, 6.713, 11.984], [7.614, 9.796, 6.144], [3.198, 8.731, 6.653], [0.568, 2.601, 8.721], [4.223, 1.272, 12.577], [9.346, 1.275, 5.356], [4.032, 10.387, 11.759], [1.461, 1.271, 8.729], [9.196, 4.045, 5.488], [6.164, 2.941, 11.65], [7.379, 6.213, 9.399], [5.098, 7.714, 14.897], [6.15, 9.936, 8.3], [1.002, 10.329, 8.147], [7.462, 3.875, 11.607], [3.392, 6.002, 7.53], [3.493, 7.612, 7.806], [7.562, 4.845, 12.924], [0.441, 7.893, 5.853], [5.853, 1.203, 6.338], [0.282, 7.858, 7.495], [1.754, 5.787, 7.596], [6.083, 5.442, 6.795], [7.421, 4.846, 10.271], [5.047, 0.08, 10.491], [0.398, 6.431, 8.305], [9.341, 2.633, 6.277], [6.372, 7.158, 12.684], [3.775, 3.073, 10.728], [2.081, 8.043, 5.581], [0.166, 2.857, 7.179], [4.703, 9.292, 6.172], [3.021, 4.213, 9.851], [6.062, 10.117, 6.683], [10.09, 9.16, 5.272], [2.853, 5.405, 10.931], [6.029, 2.026, 8.799], [2.452, 5.69, 12.49], [9.2, 10.286, 6.048], [0.884, 9.46, 9.49], [1.527, 3.723, 9.398], [0.869, 9.957, 11.022], [9.614, 5.577, 7.709], [10.311, 0.694, 11.295], [4.613, 2.783, 12.114], [9.666, 2.412, 9.472], [6.267, 6.156, 8.238], [2.09, 4.454, 13.483], [4.55, 5.86, 6.328], [2.424, 10.237, 11.461], [10.116, 6.56, 5.341], [7.469, 5.895, 6.022], [5.995, 3.833, 6.799], [8.076, 2.392, 7.256], [6.256, 0.545, 9.508], [4.528, 9.099, 12.627], [9.087, 5.544, 6.133], [9.056, 1.55, 10.688], [3.85, 4.76, 8.499], [0.184, 8.702, 11.75], [1.039, 6.452, 12.418], [8.133, 7.506, 9.642], [10.469, 7.138, 11.43], [6.465, 2.39, 7.281], [8.682, 2.791, 11.722], [0.311, 6.6, 9.904], [7.83, 6.489, 13.052], [6.347, 1.78, 20.745], [8.093, 0.648, 20.589], [4.595, 0.412, 22.719], [8.087, 1.674, 24.298], [2.983, 7.019, 20.199], [1.095, 5.895, 20.602], [3.165, 3.653, 15.03], [6.333, 2.825, 24.726], [5.077, 7.09, 18.078], [6.408, 8.466, 19.238], [9.833, 4.259, 23.195], [1.612, 2.235, 15.263], [4.594, 5.662, 22.713], [9.84, 0.383, 24.672], [1.084, 0.417, 22.714], [4.589, 6.921, 24.295], [8.318, 6.866, 14.526], [8.091, 4.476, 19.243], [9.843, 8.074, 24.724], [8.091, 8.39, 22.911], [4.592, 8.388, 22.906], [6.337, 9.71, 21.014], [5.055, 1.48, 18.636], [4.588, 1.674, 24.298], [8.404, 2.41, 15.057], [4.492, 5.648, 20.575], [6.154, 6.99, 20.599], [6.397, 3.32, 19.422], [0.832, 7.274, 18.951], [1.085, 1.674, 24.296], [9.84, 7.048, 20.918], [1.084, 3.141, 22.905], [1.086, 6.925, 24.291], [4.812, 4.42, 19.098], [0.958, 2.013, 18.652], [9.834, 3.332, 19.296], [6.344, 0.383, 24.669], [4.587, 3.136, 22.903], [2.837, 5.632, 24.657], [9.84, 9.511, 23.198], [8.083, 5.667, 22.714], [2.836, 4.255, 23.192], [8.085, 3.14, 22.907], [1.079, 5.665, 22.711], [2.836, 9.684, 21.023], [2.74, 4.666, 21.116], [2.934, 1.67, 20.558], [9.737, 8.553, 19.441], [6.371, 4.507, 21.118], [2.837, 8.072, 24.723], [2.582, 0.091, 17.154], [4.538, 0.497, 20.562], [9.979, 4.51, 21.002], [6.338, 5.632, 24.671], [8.123, 7.278, 19.085], [6.337, 8.073, 24.728], [2.672, 8.592, 19.005], [6.343, 9.507, 23.2], [8.095, 0.416, 22.716], [1.212, 0.727, 20.612], [8.052, 5.961, 20.622], [6.336, 4.258, 23.197], [4.624, 1.953, 15.328], [9.835, 2.826, 24.724], [2.837, 0.382, 24.665], [8.089, 6.922, 24.299], [2.836, 2.823, 24.723], [6.327, 3.273, 17.109], [9.75, 9.797, 21.082], [1.09, 8.391, 22.901], [9.834, 5.633, 24.667], [2.84, 9.507, 23.198], [1.786, 1.626, 17.03], [4.322, 5.216, 15.872], [3.204, 2.741, 17.164], [5.393, 6.579, 16.376], [10.4, 3.3, 13.917], [10.168, 6.592, 16.376], [9.878, 1.813, 20.67], [8.196, 1.963, 18.715], [1.041, 9.778, 19.202], [1.117, 6.109, 17.265], [0.798, 4.864, 18.741], [6.963, 0.768, 16.633], [9.63, 8.783, 17.339], [6.579, 3.899, 14.762], [6.966, 8.27, 16.796], [8.606, 8.135, 16.013], [1.781, 4.863, 16.183], [4.491, 3.698, 13.427], [5.47, 1.753, 16.893], [8.752, 1.87, 16.691], [4.534, 9.462, 19.077], [8.011, 9.796, 19.132], [2.464, 7.339, 17.169], [9.555, 3.405, 17.171], [6.861, 5.697, 16.303], [8.703, 9.474, 14.966], [10.238, 0.92, 16.605]]}, "structure_after_r2SCAN": {"cell_angstrom": [10.5, 10.5, 30.0], "elements": "O O Si O O O O Si Si O O Si O O O Si O O Si Si Si O O Si O O O Si O O Si Si O O O O O Si Si O O O Si Si O O Si O O Si O O O O O O O O O Si O Si Si O O O O Si Si O O Si O Hf O Hf O Hf Hf O O Hf Hf O O O O Hf O O O O O O O Hf O Hf O Hf O Hf O O Hf O O Hf O O O Hf O Hf O O O O O Hf O O O Hf O O O O Hf Hf O Hf Hf Hf O O O Hf O O O O O Hf W O O W Na O O O O W O O O Na O W O O W W O O O O O O O", "tags": "011101000101001110010010000011001100010010101110111010100001101011110111112211121121222211222112111112122111222222221111121112121221121222211222111111111111111111111111111", "positions_angstrom": [[2.293, 9.936, 7.248], [7.716, 0.683, 10.265], [4.83, 7.672, 13.154], [3.569, 6.684, 12.941], [10.026, 10.475, 7.453], [8.921, 6.81, 11.874], [7.614, 9.796, 6.144], [3.198, 8.731, 6.653], [0.568, 2.601, 8.721], [4.221, 1.331, 12.516], [9.346, 1.275, 5.356], [4.007, 10.441, 11.725], [1.461, 1.271, 8.729], [9.196, 4.045, 5.488], [6.157, 2.987, 11.553], [7.431, 6.25, 9.344], [5.057, 7.73, 14.77], [6.15, 9.936, 8.3], [1.002, 10.329, 8.147], [7.463, 3.905, 11.536], [3.392, 6.002, 7.53], [3.493, 7.612, 7.806], [7.546, 4.889, 12.834], [0.441, 7.893, 5.853], [5.853, 1.203, 6.338], [0.282, 7.858, 7.495], [1.754, 5.787, 7.596], [6.083, 5.442, 6.795], [7.497, 4.877, 10.204], [5.02, 0.101, 10.455], [0.398, 6.431, 8.305], [9.341, 2.633, 6.277], [6.253, 7.138, 12.512], [3.752, 3.089, 10.669], [2.081, 8.043, 5.581], [0.166, 2.857, 7.179], [4.703, 9.292, 6.172], [2.991, 4.231, 9.825], [6.062, 10.117, 6.683], [10.09, 9.16, 5.272], [2.808, 5.452, 10.858], [6.029, 2.026, 8.799], [2.378, 5.7, 12.415], [9.2, 10.286, 6.048], [0.878, 9.464, 9.488], [1.496, 3.74, 9.385], [0.858, 9.978, 11.017], [9.614, 5.577, 7.709], [10.288, 0.702, 11.289], [4.611, 2.836, 12.043], [9.659, 2.392, 9.453], [6.267, 6.156, 8.238], [2.041, 4.409, 13.33], [4.55, 5.86, 6.328], [2.399, 10.305, 11.437], [10.116, 6.56, 5.341], [7.469, 5.895, 6.022], [5.995, 3.833, 6.799], [8.076, 2.392, 7.256], [6.249, 0.549, 9.503], [4.481, 9.138, 12.567], [9.087, 5.544, 6.133], [9.038, 1.553, 10.678], [3.85, 4.76, 8.499], [0.204, 8.715, 11.754], [0.935, 6.412, 12.393], [8.166, 7.564, 9.491], [10.422, 7.167, 11.404], [6.465, 2.39, 7.281], [8.673, 2.815, 11.683], [0.299, 6.617, 9.892], [7.733, 6.543, 12.922], [6.224, 1.824, 20.564], [7.968, 0.692, 20.391], [4.459, 0.452, 22.512], [7.951, 1.714, 24.09], [2.863, 7.06, 19.985], [0.976, 5.936, 20.401], [3.096, 3.676, 14.905], [6.197, 2.865, 24.519], [4.995, 7.091, 17.938], [6.284, 8.505, 19.07], [9.697, 4.3, 22.988], [1.526, 2.261, 15.084], [4.459, 5.702, 22.506], [9.704, 0.424, 24.465], [0.948, 0.458, 22.507], [4.453, 6.962, 24.088], [8.179, 6.958, 14.387], [7.959, 4.502, 19.041], [9.707, 8.115, 24.518], [7.955, 8.43, 22.704], [4.456, 8.429, 22.699], [6.202, 9.755, 20.814], [4.949, 1.49, 18.457], [4.452, 1.714, 24.091], [8.256, 2.408, 14.861], [4.365, 5.691, 20.368], [6.035, 7.031, 20.424], [6.262, 3.354, 19.23], [0.719, 7.318, 18.744], [0.949, 1.715, 24.089], [9.719, 7.09, 20.723], [0.948, 3.182, 22.698], [0.95, 6.965, 24.084], [4.676, 4.438, 18.901], [0.836, 2.055, 18.434], [9.703, 3.38, 19.083], [6.208, 0.424, 24.462], [4.451, 3.176, 22.696], [2.701, 5.672, 24.45], [9.704, 9.552, 22.991], [7.947, 5.708, 22.507], [2.7, 4.295, 22.985], [7.949, 3.181, 22.7], [0.943, 5.705, 22.504], [2.704, 9.72, 20.811], [2.609, 4.715, 20.904], [2.806, 1.701, 20.346], [9.614, 8.587, 19.261], [6.237, 4.549, 20.908], [2.701, 8.112, 24.516], [2.415, 0.059, 16.94], [4.414, 0.537, 20.362], [9.855, 4.55, 20.786], [6.202, 5.672, 24.464], [8.001, 7.312, 18.895], [6.201, 8.114, 24.521], [2.541, 8.655, 18.813], [6.207, 9.548, 22.993], [7.959, 0.457, 22.509], [1.079, 0.771, 20.417], [7.924, 5.994, 20.42], [6.2, 4.299, 22.99], [4.53, 2.018, 15.122], [9.699, 2.866, 24.518], [2.701, 0.423, 24.458], [7.953, 6.962, 24.092], [2.7, 2.864, 24.516], [6.199, 3.304, 16.942], [9.621, 9.848, 20.884], [0.954, 8.432, 22.694], [9.698, 5.674, 24.46], [2.704, 9.548, 22.991], [1.668, 1.624, 16.837], [4.264, 5.231, 15.73], [3.123, 2.698, 17.0], [5.337, 6.585, 16.245], [10.329, 3.267, 13.79], [10.102, 6.685, 16.161], [9.75, 1.864, 20.457], [8.075, 1.987, 18.505], [0.902, 9.822, 19.017], [1.027, 6.164, 17.067], [0.655, 4.918, 18.524], [6.814, 0.798, 16.435], [9.519, 8.864, 17.168], [6.5, 3.946, 14.642], [6.854, 8.32, 16.637], [8.493, 8.232, 15.851], [1.703, 4.896, 16.009], [4.478, 3.808, 13.305], [5.337, 1.789, 16.712], [8.627, 1.887, 16.494], [4.41, 9.494, 18.873], [7.885, 9.829, 18.946], [2.379, 7.381, 16.979], [9.418, 3.434, 16.95], [6.813, 5.715, 16.189], [8.557, 9.581, 14.814], [10.128, 0.952, 16.387]]}, "run_times": ["melt and quench of 2 cells with the learned potential PET-MAD, 64 runs (171 atoms): 2,325 to 6,696 s each on 4 vCPUs (AMD EPYC, Intel Xeon).", "r²SCAN relaxation, 127 runs (171 atoms): 141 to 1,203 s each on 16 vCPUs (AMD EPYC, Intel Xeon).", "HSE06 single point, 4 runs (171 atoms): 728 to 1,085 s each on 16 vCPUs (AMD EPYC, Intel Xeon)."]}